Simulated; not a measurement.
{"property": "hyperfine couplings of a paramagnetic defect, as ESR and ENDOR would see them", "host": "monoclinic HfO₂", "formula": "HfO2", "defect": "F on a site of O next to an interstitial F", "symbol": "F_O–F_i", "charge": -1, "spin_S": "1/2", "lies_on": "site 2 of O's 2 kinds (3 Hf at a mean 2.08 Å in the crystal)", "method": "Every coupling is calculated by DFT, and not measured, in the plane-wave PAW program VASP 6.6.1 (a patched build), with the tensors as in Szász, Hornos, Marsman and Gali (Phys. Rev. B 88, 075202). Each is under its method's name: the screened hybrid HSE06; DD-PBE0, an unscreened hybrid with a share of 1/ε∞ = 0.22 of exact exchange (with ε∞ from r²SCAN in our DFT code); the meta-GGA r²SCAN; or the GGA PBEsol. With less exact exchange a trapped carrier tends to spread further. The cell has 144 sites, on r²SCAN's lattice from our DFT code, with the Γ point alone, a cutoff of 400 eV and the PAW files F, Hf_sv and O. The starting structure and the spin came from an earlier search over sites, shapes and spins, in r²SCAN and HSE06 in our DFT code. HSE06 relaxed it at that spin, aiming at forces under 0.05 eV/Å. Each method was then made self-consistent at that one structure and spin, from HSE06's orbitals. The contact term includes VASP's perturbative term for the core's polarisation at F and O, which VASP finds with a GGA's potential in every method. It leaves out the frozen core's polarisation at Hf. No quadrupole coupling is given for Hf, as the field gradient there depends too much on the PAW file or on spin–orbit coupling. The calculation is scalar-relativistic, with no spin–orbit coupling, and so has no g shift and no orbital term. It has no vibrations either. Nuclear spins, moments and abundances are from EasySpin's table, after Stone (IAEA INDC(NDS)-0658 and 0650).", "lab_check": "Couplings of a host's own d metal, or of a guest like it, with spin in its d shell are hardly checked, and may be as poor as those of other transition metals. For transition-metal guests' own nuclei, the method missed its check against 28 measured couplings: HSE06's median error in a coupling's size was 39%, with 8 within 30%. DD-PBE0's was 39%, r²SCAN's 51% and PBEsol's 48%. Even the 16 d³ and d⁵ ions of V to Fe, which have little orbital moment, were all too small in size in HSE06, by 30 to 57%. The 5 d⁷ and d⁸ ions of Co, Ni and Cu, whose orbital term is left out, were all too large, by 15 to 216%. For nuclei other than transition-metal guests' own, the method passed its check against 73 measured couplings of 45 centres: HSE06's median error in a coupling's size was 7%, with 65 within 30%. DD-PBE0's was 7%, r²SCAN's 10% and PBEsol's 19%. HSE06's median error in 16 measured quadrupole couplings' sizes was 8%, and 58 of 71 centres had the point group of their source's model. Signs weren't checked, and many of the measured values were read from abstracts or from others' tables. Another 8 measured centres have no finished calculation.", "known_error": "In tests in HSE06 on a few centres, the largest coupling of the atom with the most spin changed by up to 7% in a cell twice as large (5 centres, in SiC, AlN, Si₃N₄ and HfO₂), by up to 3% with a higher cutoff and finer grids (9 centres), and by under 1% when relaxed further (10). In the first two of those tests, weaker couplings changed by up to 11% and 6%. All of those were at the Γ point. For five more centres in smaller cells of InGaZnO₄, In₂O₃ and ZnO, three of them at a mean-value point, the higher cutoff and finer grids changed none by over 4%. In narrower gaps the spin reaches further, and the errors are larger: for Se⁺ in Si, in PBEsol, 512 sites on a mesh changed the nearest Si's coupling by about 20%, and a weaker one by over a factor of two. Each PAW file was tested on a few small radicals or free ions, against all-electron X2C in PySCF in the same functional, with the coupling's operator by our own code. Each isotope below has VASP's error in a for the worst test with s-like spin, and for the worst with pure p or d spin, whose a comes from polarisation alone, where there was such a test. Those errors are percentages of the all-electron HSE06 value, and a positive one lies on the side away from zero. With p or d spin, much of r²SCAN's and PBEsol's difference from HSE06 in a is this error in the core's treatment, so b and the atoms' spins compare the functionals more fairly. The field gradients weren't tested in that way. Quadrupole couplings of B, Zn, Ga, Ge and In may be somewhat off. Searching 61 defects again, with three times the random moves, found a lower state at 7 of their 183 stable charges (4%).", "definitions": "Couplings are for H = S·A·I, with the state's whole spin S, and include the sign of the isotope's magnetic moment. The isotropic part a is the contact term. The axial part b is half of the dipolar principal value of largest size, so an axial tensor has a + 2b along its axis and a − b across it. At g = 2, 28.0 MHz splits a line by 1 mT. Vzz is the electric field gradient's principal value of largest size, and η is |Vxx − Vyy|/|Vzz|. In the methods other than HSE06, b and Vzz are from the principal values whose axes lie nearest to HSE06's. An atom's spin is the net spin, in electrons, of all the space that is nearer to it than to any other atom, so a vacancy's is shared among its neighbours. The parts by angular momentum are those within its PAW sphere, which misses much of a diffuse orbital and can take in some of a neighbour's. Places are in Å from the defect's middle. They and the axes are in the Cartesian frame of the primitive cell below. A small v is a vacancy.", "notes": ["Spin lies in the d shell of Hf. Except in high-spin d⁵ and octahedral d³, the missing orbital term can change its couplings by up to a factor of three, or even their sign."], "structure_in_HSE06": {"in_words": "One F lies 0.80 Å from a 3-fold site of O, with 3 Hf at 2.18 to 2.30 Å, 1 F at 2.23 Å and 5 O at 2.39 to 2.62 Å. One F lies between the sites, with 3 Hf at 2.19 to 2.65 Å, 1 F at 2.23 Å and 7 O at 2.35 to 2.82 Å. Those two atoms are 2.23 Å apart.", "atoms_as_element_x_y_z_spin": ["F 0.49 -0.56 -0.82 0.01", "F -0.49 0.56 0.82 0.01", "Hf -1.04 -1.51 0.42 0.00", "Hf -1.42 0.65 2.85 0.00", "Hf -0.61 0.68 -2.41 0.00", "Hf 1.94 1.07 -0.10 0.30", "O -0.46 -1.13 2.45 0.00", "O 0.61 -0.75 -3.20 0.00", "O -2.19 2.18 1.51 0.00", "O -2.70 -0.41 1.29 0.00", "O 0.79 2.72 0.53 0.01", "O 2.98 -0.44 -1.38 0.03", "O 0.63 -2.64 0.67 0.00", "O -2.04 -0.42 -1.31 0.00", "O 1.09 1.71 -1.98 0.01", "O 0.27 1.73 3.17 0.00", "O -1.66 2.21 -1.13 0.00", "O 2.32 -0.45 1.34 0.08", "Hf -3.23 1.10 -0.12 0.00", "Hf 2.27 -1.90 -2.77 0.01"]}, "spin_on_all_atoms_by_element": {"HSE06": {"F": 0.01, "Hf": 0.65, "O": 0.34}, "DD-PBE0": {"F": 0.01, "Hf": 0.64, "O": 0.34}, "r²SCAN": {"F": 0.01, "Hf": 0.65, "O": 0.34}, "PBEsol": {"F": 0.01, "Hf": 0.64, "O": 0.35}}, "isotopes": {"¹⁹F": {"I": "1/2", "γ/2π_MHz/T": 40.078, "natural_abundance_percent": 100.0, "tests_on_radicals": {"with s-like spin": {"all_electron_a_in_HSE06_MHz": 999, "VASP's_error_percent": {"HSE06": -1, "r²SCAN": 7, "PBEsol": 0}}, "with pure p spin": {"all_electron_a_in_HSE06_MHz": 153, "VASP's_error_percent": {"HSE06": 32, "r²SCAN": 205, "PBEsol": 59}}, "VASP's_error_in_b_in_HSE06_percent": 1}}, "¹⁷⁷Hf": {"I": "7/2", "γ/2π_MHz/T": 1.728, "Q_barn": 3.37, "natural_abundance_percent": 18.6, "tests_on_radicals": {"with pure d spin": "none", "with s-like spin": {"all_electron_a_in_HSE06_MHz": 511, "VASP's_error_percent": {"HSE06": 10, "r²SCAN": 10, "PBEsol": 12}}, "VASP's_error_in_b_in_HSE06_percent": -7}}, "¹⁷O": {"I": "5/2", "γ/2π_MHz/T": -5.774, "Q_barn": -0.0256, "natural_abundance_percent": 0.038, "tests_on_radicals": {"with s-like spin": {"all_electron_a_in_HSE06_MHz": -275, "VASP's_error_percent": {"HSE06": 3, "r²SCAN": 15, "PBEsol": 6}}, "with pure p spin": {"all_electron_a_in_HSE06_MHz": -58.8, "VASP's_error_percent": {"HSE06": 5, "r²SCAN": 69, "PBEsol": 19}}, "VASP's_error_in_b_in_HSE06_percent": 2}}}, "about_the_shells": "No symmetry was imposed on the runs. The approximate point group has those of the crystal's operations that keep the nearby atoms within 0.07 Å (0.2 Å in a flexible network, if its bonds match), and the main spins and their couplings within 15%, in HSE06 or on a mesh if one was run. Spins and tensors are averaged over it, since the supercell and its k-point often have less symmetry than the defect. Where they split like nuclei by more than that, the group found is too low. A shell is the nuclei of one element that lie about as far from the defect's middle and whose principal values match within about 5% of the largest, by symmetry or by chance. Its values are their mean, and its place, neighbours and axis are those of one of them. Only the defect's own atoms, those with the most spin and the most strongly coupled are given, and none that lies nearly as close to the defect's image in the next cell. The values are for one frozen structure, whose spin can be gathered on fewer atoms than ESR finds. A real centre that hops or tunnels between like distortions shows their average, and one on another of the host's sites may differ.", "approximate_point_group": "C1", "shells": [{"nucleus": "¹⁹F", "count": 1, "role": "the defect's own", "place_Å": "-0.49 0.56 0.82", "from_the_nearest_atom_with_the_most_spin_Å": 2.65, "neighbours": "3 Hf at 2.19 to 2.65 Å, 1 F at 2.23 Å and 3 O at 2.35 to 2.47 Å", "spin_on_each_atom": {"HSE06": 0.006, "DD-PBE0": 0.006, "r²SCAN": 0.006, "PBEsol": 0.006}, "spin_in_its_sphere_in_HSE06": {"p": 0.001}, "isotropic_a_MHz": {"HSE06": 26.7, "DD-PBE0": 26.8, "r²SCAN": 30.3, "PBEsol": 28.9}, "core's_part_of_a_in_HSE06_MHz": -0.51, "axial_b_MHz": {"HSE06": 2.71, "DD-PBE0": 2.74, "r²SCAN": 3.48, "PBEsol": 2.42}, "principal_values_in_HSE06_MHz": [32.1, 24.5, 23.5], "axis_of_b_in_HSE06": "0.71 0.41 -0.57"}, {"nucleus": "¹⁹F", "count": 1, "role": "the defect's own", "place_Å": "0.49 -0.56 -0.82", "from_the_nearest_atom_with_the_most_spin_Å": 2.3, "neighbours": "3 Hf at 2.18 to 2.30 Å, 1 F at 2.23 Å and 1 O at 2.39 Å", "spin_on_each_atom": {"HSE06": 0.007, "DD-PBE0": 0.007, "r²SCAN": 0.007, "PBEsol": 0.007}, "spin_in_its_sphere_in_HSE06": {"p": 0.001}, "isotropic_a_MHz": {"HSE06": 5.44, "DD-PBE0": 5.63, "r²SCAN": 8.82, "PBEsol": 6.92}, "core's_part_of_a_in_HSE06_MHz": -1.87, "axial_b_MHz": {"HSE06": 4.91, "DD-PBE0": 4.93, "r²SCAN": 5.29, "PBEsol": 5.32}, "principal_values_in_HSE06_MHz": [15.3, 0.9, 0.15], "axis_of_b_in_HSE06": "-0.67 0.74 0.08"}, {"nucleus": "¹⁷⁷Hf", "count": 1, "role": "the one with the most spin in HSE06", "place_Å": "1.94 1.07 -0.10", "neighbours": "6 O at 2.12 to 2.23 Å and 2 F at 2.30 to 2.65 Å", "spin_on_each_atom": {"HSE06": 0.304, "DD-PBE0": 0.298, "r²SCAN": 0.284, "PBEsol": 0.238}, "spin_in_its_sphere_in_HSE06": {"s": 0.002, "p": 0.003, "d": 0.265}, "isotropic_a_MHz": {"HSE06": -14.4, "DD-PBE0": -11.9, "r²SCAN": -18.4}, "axial_b_MHz": {"HSE06": 6.9, "DD-PBE0": 7.04, "r²SCAN": 5.03, "PBEsol": 6.43}, "principal_values_in_HSE06_MHz": [-23.9, -18.8, -0.62], "axis_of_b_in_HSE06": "0.96 -0.24 0.15"}, {"nucleus": "¹⁷⁷Hf", "count": 1, "place_Å": "4.03 -1.41 0.31", "from_the_nearest_atom_with_the_most_spin_Å": 3.27, "neighbours": "7 O at 2.07 to 2.30 Å", "spin_on_each_atom": {"HSE06": 0.18, "DD-PBE0": 0.179, "r²SCAN": 0.173, "PBEsol": 0.161}, "spin_in_its_sphere_in_HSE06": {"s": 0.001, "p": 0.002, "d": 0.153}, "isotropic_a_MHz": {"HSE06": -16.0, "DD-PBE0": -14.7, "r²SCAN": -21.8}, "axial_b_MHz": {"HSE06": 5.14, "DD-PBE0": 5.28, "r²SCAN": 4.18, "PBEsol": 5.01}, "principal_values_in_HSE06_MHz": [-23.1, -19.0, -5.68], "axis_of_b_in_HSE06": "-0.09 0.99 0.10"}, {"nucleus": "¹⁷⁷Hf", "count": 1, "place_Å": "1.43 3.27 2.46", "from_the_nearest_atom_with_the_most_spin_Å": 3.42, "neighbours": "7 O at 2.05 to 2.26 Å", "spin_on_each_atom": {"HSE06": 0.015, "DD-PBE0": 0.016, "r²SCAN": 0.018, "PBEsol": 0.021}, "spin_in_its_sphere_in_HSE06": {"s": 0.001, "d": 0.015}, "isotropic_a_MHz": {"HSE06": 22.0, "DD-PBE0": 22.3, "r²SCAN": 19.3, "PBEsol": 21.8}, "axial_b_MHz": {"HSE06": -0.56, "DD-PBE0": -0.57, "r²SCAN": -0.53, "PBEsol": -0.67}, "principal_values_in_HSE06_MHz": [22.8, 22.3, 20.9], "axis_of_b_in_HSE06": "0.50 -0.10 0.86"}, {"nucleus": "¹⁷⁷Hf", "count": 1, "place_Å": "1.40 -1.97 2.54", "from_the_nearest_atom_with_the_most_spin_Å": 4.06, "neighbours": "7 O at 2.04 to 2.21 Å", "spin_on_each_atom": {"HSE06": 0.019, "DD-PBE0": 0.019, "r²SCAN": 0.021, "PBEsol": 0.023}, "spin_in_its_sphere_in_HSE06": {"s": 0.001, "d": 0.017}, "isotropic_a_MHz": {"HSE06": 21.3, "DD-PBE0": 21.7, "r²SCAN": 19.2, "PBEsol": 23.0}, "axial_b_MHz": {"HSE06": -0.78, "DD-PBE0": -0.8, "r²SCAN": -0.78, "PBEsol": -0.89}, "principal_values_in_HSE06_MHz": [22.6, 21.6, 19.8], "axis_of_b_in_HSE06": "-0.37 0.53 0.77"}, {"nucleus": "¹⁷O", "count": 1, "place_Å": "2.32 -0.45 1.34", "from_the_nearest_atom_with_the_most_spin_Å": 2.12, "neighbours": "4 Hf at 2.12 to 2.30 Å", "spin_on_each_atom": {"HSE06": 0.078, "DD-PBE0": 0.078, "r²SCAN": 0.074, "PBEsol": 0.069}, "spin_in_its_sphere_in_HSE06": {"p": 0.016}, "isotropic_a_MHz": {"HSE06": -2.89, "DD-PBE0": -2.9, "r²SCAN": -7.67, "PBEsol": -0.64}, "core's_part_of_a_in_HSE06_MHz": 3.07, "axial_b_MHz": {"HSE06": -5.57, "DD-PBE0": -5.57, "r²SCAN": -5.48, "PBEsol": -4.73}, "principal_values_in_HSE06_MHz": [-14.0, 3.15, 2.22], "axis_of_b_in_HSE06": "0.84 0.47 -0.28", "quadrupole_coupling_eQVzz/h_MHz": {"HSE06": 0.29, "DD-PBE0": 0.29, "r²SCAN": 0.33, "PBEsol": 0.34}, "η_in_HSE06": 0.63}, {"nucleus": "¹⁷O", "count": 1, "place_Å": "3.00 2.18 1.52", "from_the_nearest_atom_with_the_most_spin_Å": 2.23, "neighbours": "4 Hf at 2.13 to 2.23 Å", "spin_on_each_atom": {"HSE06": 0.053, "DD-PBE0": 0.053, "r²SCAN": 0.05, "PBEsol": 0.049}, "spin_in_its_sphere_in_HSE06": {"p": 0.013}, "isotropic_a_MHz": {"HSE06": -4.25, "DD-PBE0": -4.25, "r²SCAN": -7.84, "PBEsol": -2.66}, "core's_part_of_a_in_HSE06_MHz": 2.39, "axial_b_MHz": {"HSE06": -4.15, "DD-PBE0": -4.17, "r²SCAN": -4.05, "PBEsol": -3.81}, "principal_values_in_HSE06_MHz": [-12.6, -0.47, 0.26], "axis_of_b_in_HSE06": "0.84 -0.25 -0.49", "quadrupole_coupling_eQVzz/h_MHz": {"HSE06": -1.07, "DD-PBE0": -1.06, "r²SCAN": -0.99, "PBEsol": -0.93}, "η_in_HSE06": 0.46}], "agreement_between_methods": {"about": "Each is against HSE06. The overlap is 1 − Σ|s − s′|/Σ(|s| + |s′|) over all atoms, and is 1 where their spins are the same. The counts and the mean are over the shells above that have a principal value of 5 MHz or more in HSE06, and the mean is of the changes' sizes, in the principal value whose axis lies nearest to that of HSE06's largest. DD-PBE0 has nearly HSE06's share of exact exchange in this host, so their agreement is little test.", "DD-PBE0": {"overlap_of_the_atoms'_spins": 0.99, "shells_with_the_same_sign_of_a": "8 of 8", "same_strongest_shell": true, "mean_change_in_the_largest_principal_value_percent": 3}, "r²SCAN": {"overlap_of_the_atoms'_spins": 0.96, "shells_with_the_same_sign_of_a": "8 of 8", "same_strongest_shell": true, "mean_change_in_the_largest_principal_value_percent": 19}, "PBEsol": {"overlap_of_the_atoms'_spins": 0.89, "shells_with_the_same_sign_of_a": "7 of 8", "same_strongest_shell": true, "mean_change_in_the_largest_principal_value_percent": 23}}, "host_crystal": {"space_group": "P2_1/c", "primitive_cell_Å": ["5.1136 0.0000 -0.0068", "0.0000 5.1816 0.0000", "-0.8647 0.0000 5.2237"], "supercell_matrix": [[-1, 2, -1], [1, 2, 1], [2, -1, -1]], "nearest_image_Å": 12.4}, "run_times": ["a rough start in PBEsol or PBEsol+U, an HSE06 relaxation, and the couplings in HSE06 and then in the three other methods, in VASP (145 atoms): 6,223 s on 16 vCPUs (AMD EPYC)."]}